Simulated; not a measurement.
{"material": "amorphous Zr₀.₈Al₀.₂O₁.₃₈N₀.₃₅ on Ge", "family": "amorphous insulators on silicon, germanium and other cubic channels", "design": {"channel": "Ge", "host": "Zr", "guest": "Al", "share": 0.2, "nitrogen": 0.2}, "what": "one cell of amorphous Zr₀.₈Al₀.₂O₁.₃₈N₀.₃₅", "formula": "Al8Zr32N14O55", "method": "Quenched from the melt with the learned potential PET-MAD, which also gave the vibrations, and relaxed with its cell in r²SCAN (our DFT code). The gap with vibrations is from one snapshot, so its difference from the gap at rest is noisy. A gap is at Γ. It passes over one filled level for every 20 anions, and up to as many empty ones that are spread over fewer than ten atoms. The optical permittivity is from r²SCAN in VASP.", "check_against_measurements": {"summary": "This method failed its check, against internal photoemission from one group on 12 channels and photoemission from seven groups on silicon. Between channels, a change in the insulator's conduction edge over the channel's valence edge was 0.68 eV off (root mean square), where 0.5 was allowed and predicting no change gives 0.70. A change of insulator was 0.69 eV off for electrons, against 0.64, and 0.87 for holes, against 0.92. Without silica, both were about twice as far off as predicting no change. Against internal photoemission, the conduction edges of insulators other than silica lay 0.5 eV too low on silicon, on average, and 0.5 eV too high on germanium. Barriers for holes were 0.7 eV too high on average, and Al₂O₃'s and HfO₂'s on silicon 0.9 to 2.3 eV too high. Nine of the alloy channels weren't compared, SiGe among them. The channel's gap, which the barrier for electrons subtracts, is unchecked, as are the density, the permittivity and the bonds.", "properties": {}}, "caveats": ["By our own rule, a cell is partly crystallised if its cations' strongest Bragg peak is over half a perfect crystal's. Glassy ones have 0.15 to 0.4 of it, and some lie between.", "The hybrid's gaps of these glasses can miss those of real films by about 2 eV either way. Silica's is 9.9 eV against a measured 8.9 (Afanas'ev and Stesmans, 2000)."], "quench_ps": 13.8, "partly_crystallised": false, "density_g_cm3": 4.861, "optical_permittivity_zz": 4.714, "gap_ev": {"r2scan": 3.085, "hse06": 3.882, "dielectric_dependent_pbe0": 4.335, "dielectric_dependent_pbe0_with_vibrations": 4.355}, "cations": {"Al": {"anions_around": 4.25, "median_bond_angstrom": 1.812}, "Zr": {"anions_around": 6.094, "median_bond_angstrom": 2.138}}, "largest_force_left_ev_angstrom": 0.042, "structure_from_learned_potential": {"lattice_angstrom": [[11.254, 0.0, 0.0], [0.0, 11.254, 0.0], [0.0, 0.0, 11.254]], "sites_fractional": [["Al", 0.0975, 0.8758, 0.3611], ["O", 0.4962, 0.1022, 0.038], ["Zr", 0.5001, 0.288, 0.0197], ["O", 0.8597, 0.8059, 0.1195], ["O", 0.2318, 0.0945, 0.9635], ["O", 0.4166, 0.4341, 0.9566], ["O", 0.4537, 0.6732, 0.9379], ["O", 0.2974, 0.1406, 0.4763], ["O", 0.6569, 0.3496, 0.0723], ["Al", 0.1938, 0.0689, 0.8094], ["O", 0.1467, 0.448, 0.0508], ["O", 0.9083, 0.0732, 0.1736], ["O", 0.1024, 0.2753, 0.8937], ["O", 0.6077, 0.6204, 0.4943], ["Zr", 0.6689, 0.4979, 0.1753], ["Zr", 0.604, 0.2529, 0.4218], ["O", 0.5398, 0.0484, 0.4162], ["O", 0.9714, 0.4647, 0.8869], ["Zr", 0.6718, 0.7241, 0.6563], ["Zr", 0.9639, 0.7217, 0.57], ["Zr", 0.1268, 0.7103, 0.0971], ["O", 0.9802, 0.8063, 0.7357], ["O", 0.5796, 0.2252, 0.8663], ["O", 0.1076, 0.6453, 0.9299], ["O", 0.4453, 0.3941, 0.6947], ["O", 0.709, 0.9006, 0.7141], ["O", 0.477, 0.4802, 0.1961], ["Zr", 0.5401, 0.0368, 0.2074], ["O", 0.2918, 0.6493, 0.1246], ["Zr", 0.8659, 0.0273, 0.43], ["O", 0.0158, 0.2866, 0.6863], ["O", 0.8306, 0.4082, 0.2179], ["N", 0.9621, 0.4461, 0.4527], ["O", 0.6543, 0.8452, 0.5132], ["Zr", 0.9492, 0.4393, 0.076], ["Zr", 0.4164, 0.8337, 0.8338], ["Zr", 0.4582, 0.7392, 0.111], ["O", 0.5112, 0.9915, 0.7781], ["O", 0.2572, 0.192, 0.729], ["O", 0.3559, 0.5862, 0.5222], ["O", 0.8812, 0.2777, 0.0169], ["Zr", 0.3504, 0.9893, 0.42], ["O", 0.7082, 0.0422, 0.0918], ["Zr", 0.6283, 0.0429, 0.912], ["Zr", 0.1389, 0.793, 0.8196], ["N", 0.7057, 0.3587, 0.5448], ["N", 0.6131, 0.2026, 0.2471], ["O", 0.7704, 0.9192, 0.3133], ["N", 0.1284, 0.652, 0.5719], ["Zr", 0.8071, 0.5137, 0.8109], ["Al", 0.8991, 0.7056, 0.2534], ["N", 0.2911, 0.6926, 0.7665], ["Zr", 0.4137, 0.5427, 0.809], ["Zr", 0.577, 0.9914, 0.6037], ["Al", 0.125, 0.4949, 0.8992], ["N", 0.0406, 0.2984, 0.206], ["O", 0.9027, 0.8908, 0.5489], ["Zr", 0.1664, 0.2427, 0.0613], ["Zr", 0.6188, 0.3284, 0.7158], ["O", 0.4475, 0.3439, 0.4429], ["Zr", 0.7665, 0.5176, 0.4632], ["N", 0.2575, 0.9218, 0.7758], ["O", 0.584, 0.8569, 0.1969], ["Zr", 0.9249, 0.2259, 0.8471], ["Zr", 0.3027, 0.7399, 0.5884], ["N", 0.7635, 0.6398, 0.3065], ["N", 0.3683, 0.9817, 0.2399], ["O", 0.0295, 0.0623, 0.7908], ["Zr", 0.8729, 0.2806, 0.5746], ["Zr", 0.3609, 0.2605, 0.5882], ["O", 0.8011, 0.5463, 0.0156], ["O", 0.1544, 0.1013, 0.1729], ["Al", 0.8137, 0.951, 0.1654], ["O", 0.6221, 0.862, 0.9518], ["O", 0.7608, 0.6968, 0.8282], ["O", 0.4263, 0.896, 0.5647], ["Zr", 0.248, 0.9687, 0.0987], ["Al", 0.0293, 0.1326, 0.2589], ["Zr", 0.4665, 0.5263, 0.3955], ["Al", 0.1614, 0.3188, 0.7361], ["Zr", 0.3074, 0.4671, 0.1589], ["Zr", 0.6396, 0.7688, 0.3513], ["O", 0.6156, 0.6495, 0.095], ["O", 0.3803, 0.8711, 0.0138], ["N", 0.8025, 0.3344, 0.7595], ["O", 0.2098, 0.3682, 0.5809], ["Zr", 0.1505, 0.4985, 0.4796], ["O", 0.3294, 0.2893, 0.1164], ["N", 0.8242, 0.6069, 0.622], ["Zr", 0.7783, 0.216, 0.1738], ["N", 0.82, 0.106, 0.5976], ["N", 0.8491, 0.2154, 0.3667], ["O", 0.4793, 0.6871, 0.3032], ["O", 0.1474, 0.8478, 0.2138], ["Al", 0.9402, 0.349, 0.3243], ["O", 0.2236, 0.8551, 0.454], ["O", 0.1308, 0.8583, 0.9923], ["O", 0.2624, 0.4913, 0.3278], ["O", 0.9883, 0.7579, 0.3732], ["Zr", 0.7341, 0.7339, 0.9953], ["O", 0.8001, 0.0794, 0.8578], ["O", 0.6259, 0.4986, 0.7907], ["Zr", 0.8798, 0.9746, 0.7141], ["O", 0.5065, 0.7118, 0.7122], ["O", 0.6331, 0.4396, 0.3466], ["O", 0.9942, 0.609, 0.1699], ["O", 0.5383, 0.1827, 0.6049], ["O", 0.2276, 0.452, 0.7969], ["N", 0.0365, 0.0248, 0.3804]]}, "structure_after_r2scan": {"lattice_angstrom": [[11.274, -0.194, -0.17], [-0.194, 11.131, 0.056], [-0.17, 0.056, 11.47]], "sites_fractional": [["Al", 0.1024, 0.8767, 0.3472], ["O", 0.4888, 0.1061, 0.027], ["Zr", 0.4903, 0.2995, 0.0199], ["O", 0.8467, 0.809, 0.1211], ["O", 0.2206, 0.1145, 0.9656], ["O", 0.4412, 0.4214, 0.9123], ["O", 0.4346, 0.6655, 0.9384], ["O", 0.2888, 0.1384, 0.4869], ["O", 0.6613, 0.3416, 0.0786], ["Al", 0.1943, 0.0789, 0.8169], ["O", 0.1374, 0.4525, 0.0632], ["O", 0.8897, 0.0754, 0.2087], ["O", 0.1103, 0.3085, 0.8862], ["O", 0.6191, 0.6107, 0.5012], ["Zr", 0.6622, 0.4968, 0.1777], ["Zr", 0.6049, 0.2423, 0.4262], ["O", 0.5331, 0.0523, 0.4334], ["O", 0.9699, 0.4927, 0.8955], ["Zr", 0.6735, 0.7177, 0.6586], ["Zr", 0.9717, 0.7275, 0.5551], ["Zr", 0.1337, 0.7042, 0.0955], ["O", 0.0066, 0.8176, 0.7115], ["O", 0.5937, 0.2299, 0.8694], ["O", 0.1451, 0.6427, 0.9305], ["O", 0.4549, 0.4025, 0.6798], ["O", 0.7113, 0.8976, 0.7064], ["O", 0.4724, 0.4525, 0.1564], ["Zr", 0.5182, 0.0333, 0.1884], ["O", 0.2913, 0.6343, 0.1451], ["Zr", 0.8702, 0.0251, 0.4231], ["O", 0.0201, 0.297, 0.685], ["O", 0.834, 0.4012, 0.2178], ["N", 0.9561, 0.4385, 0.4541], ["O", 0.6276, 0.8354, 0.5138], ["Zr", 0.9368, 0.453, 0.0752], ["Zr", 0.4199, 0.8379, 0.8454], ["Zr", 0.4526, 0.7194, 0.1107], ["O", 0.5192, 0.9899, 0.7828], ["O", 0.2593, 0.2003, 0.7353], ["O", 0.3826, 0.5963, 0.5475], ["O", 0.9278, 0.2741, 0.0195], ["Zr", 0.3493, 0.0004, 0.4174], ["O", 0.7031, 0.0421, 0.091], ["Zr", 0.6328, 0.0539, 0.9124], ["Zr", 0.1459, 0.7971, 0.8242], ["N", 0.7047, 0.3545, 0.548], ["N", 0.6018, 0.1874, 0.2519], ["O", 0.7608, 0.9077, 0.315], ["N", 0.1316, 0.6437, 0.5471], ["Zr", 0.8303, 0.5235, 0.7787], ["Al", 0.8945, 0.7078, 0.247], ["N", 0.295, 0.7135, 0.7529], ["Zr", 0.408, 0.5524, 0.7895], ["Zr", 0.5689, 0.9839, 0.6083], ["Al", 0.1301, 0.4845, 0.905], ["N", 0.0603, 0.2946, 0.2374], ["O", 0.8807, 0.882, 0.5411], ["Zr", 0.1371, 0.2462, 0.0599], ["Zr", 0.6224, 0.3334, 0.7204], ["O", 0.449, 0.3305, 0.4448], ["Zr", 0.768, 0.5114, 0.4569], ["N", 0.2643, 0.935, 0.8128], ["O", 0.552, 0.8513, 0.215], ["Zr", 0.9312, 0.2278, 0.8421], ["Zr", 0.2967, 0.7409, 0.5778], ["N", 0.7628, 0.6345, 0.3061], ["N", 0.3474, 0.0174, 0.2369], ["O", 0.0321, 0.0712, 0.7926], ["Zr", 0.8737, 0.283, 0.5735], ["Zr", 0.365, 0.256, 0.5959], ["O", 0.7955, 0.5524, 0.0367], ["O", 0.1111, 0.0843, 0.1422], ["Al", 0.8007, 0.9496, 0.1717], ["O", 0.6176, 0.8588, 0.9538], ["O", 0.7854, 0.7023, 0.8282], ["O", 0.4111, 0.9025, 0.5743], ["Zr", 0.2399, 0.9762, 0.0854], ["Al", 0.0364, 0.1286, 0.2622], ["Zr", 0.4697, 0.5149, 0.4242], ["Al", 0.1684, 0.3299, 0.7323], ["Zr", 0.2977, 0.452, 0.1809], ["Zr", 0.636, 0.7617, 0.3542], ["O", 0.6138, 0.6501, 0.093], ["O", 0.3771, 0.8646, 0.0324], ["N", 0.8115, 0.3358, 0.7569], ["O", 0.2186, 0.3703, 0.5829], ["Zr", 0.1424, 0.4835, 0.4733], ["O", 0.3106, 0.2916, 0.1006], ["N", 0.8383, 0.61, 0.6114], ["Zr", 0.7608, 0.214, 0.1876], ["N", 0.8404, 0.1032, 0.5934], ["N", 0.8287, 0.2193, 0.3758], ["O", 0.4925, 0.6458, 0.2995], ["O", 0.1539, 0.8444, 0.2075], ["Al", 0.9389, 0.3413, 0.3266], ["O", 0.2275, 0.8569, 0.4403], ["O", 0.1162, 0.8543, 0.9934], ["O", 0.2798, 0.4827, 0.3503], ["O", 0.986, 0.7642, 0.3644], ["Zr", 0.7332, 0.7312, 0.9879], ["O", 0.8037, 0.0783, 0.8514], ["O", 0.6521, 0.5155, 0.7613], ["Zr", 0.8819, 0.9716, 0.7073], ["O", 0.5209, 0.7155, 0.7332], ["O", 0.6282, 0.4314, 0.3449], ["O", 0.9936, 0.6162, 0.169], ["O", 0.5389, 0.1814, 0.617], ["O", 0.2304, 0.4701, 0.7914], ["N", 0.0419, 0.0222, 0.3831]]}, "run_times": ["r²SCAN and HSE06 on the channel's crystal in our DFT code (8 atoms): 44 s on 16 vCPUs (Intel Xeon).", "melt, quench and vibrations of the glass with PET-MAD, 6 runs (109 atoms): 1,829 to 2,073 s each on 4 vCPUs (AMD EPYC).", "r²SCAN relaxation of the glass in our DFT code, 6 runs (109 atoms): 206 to 485 s each on 16 vCPUs (AMD EPYC, Intel Xeon).", "levels of the glass in our DFT code, once with HSE06 and twice with dielectric-dependent PBE0, 6 runs (109 atoms): 236 to 750 s each on 16 vCPUs (AMD EPYC, Intel Xeon).", "melt and quench of the insulator on the channel with PET-MAD, 10 runs (239 atoms): 1,208 to 2,000 s each on 16 vCPUs (AMD EPYC).", "r²SCAN relaxation of the stack in our DFT code, 10 runs (239 atoms): 218 to 669 s each on 16 vCPUs (AMD EPYC, Intel Xeon)."]}